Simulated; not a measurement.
{"formula": "SrLa3Al8", "space_group": "R3m", "property": "orbital make-up of the electronic states", "method": {"name": "r²SCAN, with Löwdin's projections of the states", "program": "our DFT code", "known_error": "In our tests on 61 crystals, our DFT code and VASP agreed within 0.05 eV on a centre and 1 point on a share nine times in ten, but another choice of orbitals often changes a share by 10 to 60% of itself, and typically moves a centre by 0.1 eV, or by 0.3 for an early metal's d and 0.7 for a metal's p."}, "notes": ["Our DFT code projects the states on free atoms' orbitals, made orthogonal by Löwdin's method, and our own script averages over energy, so counts and shares are approximate.", "A shell's centre is the mean energy of the middle 80% of its filled states, over all its element's atoms, and its marks are the means around their 10% and 90% points. Its count includes its share of the bonds, so a formally empty shell has one too.", "Energies are from the Fermi level, and states are counted down to −12 eV, or −17 for La 5d and Al 3p. A shell may have gaps between its marks, so its centre is a mean and needn't be a level. Weight in a distant band can pull a mark far out, and the centre too.", "Densities of states are of both spins, and are converged to about 5%, except beside narrow peaks and in dips. Those at the Fermi level are averaged over about 0.1 eV, so beside a steep edge they take in its tail.", "The rest of the states lies in shells that aren't named, such as most elements' outer s, or in no orbital, as between the atoms. Most metals' empty p shells aren't projected on, so their neighbours' counts and shares take in part of that weight.", "The empty d shell of Sr is projected on for the shares, and not for the counts.", "The d shells of Sr and La are wide enough to take in part of the neighbours' states, so their weight in the filled states and at the Fermi level can be too high.", "The f shell of La is empty in the free atom, so its count is mixed in from other states, and its weight in the filled states and at the Fermi level depends much on the projection."], "values": {"filled_shells": {"La 5d": {"electrons_per_atom": 2.4, "centre_eV": -2.04, "lower_mark_eV": -5.4, "upper_mark_eV": -0.3}, "La 4f": {"electrons_per_atom": 0.2, "centre_eV": -1.34, "lower_mark_eV": -3.8, "upper_mark_eV": -0.2}, "Al 3p": {"electrons_per_atom": 2.1, "centre_eV": -2.73, "lower_mark_eV": -6.7, "upper_mark_eV": -0.6}}, "states_at_the_fermi_level_per_eV_per_atom": 0.65, "mean_states_per_eV_per_atom_in_ranges_from_the_fermi_level": {"−1.5 to 0 eV": 0.48, "−0.3 to 0 eV": 0.49, "0 to 0.3 eV": 0.59, "0 to 1.5 eV": 0.63}, "shares_at_the_fermi_level_percent": {"Al 3p": 43, "La 5d": 36, "Sr 4d": 7, "La 4f": 5, "the rest": 9}, "states_at_the_fermi_level_per_eV_per_atom_of_its_element": {"Sr 4d": 0.52, "La 5d": 0.94, "La 4f": 0.12, "Al 3p": 0.42}}, "structure": {"cell": {"a": 5.766, "c": 28.236}, "sites": [["Sr", "3a", 0, 0, 0], ["La", "3a", 0, 0, 0.1243], ["La", "3a", 0, 0, 0.5], ["La", "3a", 0, 0, 0.6254], ["Al", "3a", 0, 0, 0.3125], ["Al", "3a", 0, 0, 0.8123], ["Al", "9b", 0.1663, 0.8337, 0.3966], ["Al", "9b", 0.1674, 0.8326, 0.8951]], "relaxed_in": "r²SCAN", "starting_structure": "a calculated one from the Alexandria database"}, "ground_state": {"method": "r²SCAN", "program": "our DFT code", "energy_above_hull_meV_per_atom": 7, "magnetic_order": "none"}, "notes_on_the_results": {"notes": ["Within 1.5 eV of the Fermi level the density of states, per eV and atom and averaged over about 0.1 eV, is highest (1.02) at the upper end of that range. Within 1.5 eV of the Fermi level it is lowest (0.30) at +0.35 eV."]}, "run_times": {"this_property": ["Our DFT code, r²SCAN single point with density of states, 2 runs (12 atoms, 7×7×7 k-mesh, 14×14×14 k-mesh for the density of states): 47 to 55 s each on 16 vCPUs (AMD EPYC).", "Of these, the runs added for the analysis of the shells (methods run: r²SCAN) used 15 vCPU-minutes.", "Of these, the runs added for the analysis of the Fermi level (methods run: r²SCAN) used 13 vCPU-minutes.", "A calculation may also rest on runs that weren't added for it."]}}